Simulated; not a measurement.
{"formula": "Cr3Ni12Zn", "space_group": "P4/mmm", "property": "Bader charges", "method": {"name": "r²SCAN, with Bader's analysis of the density", "program": "our DFT code", "known_error": "In our tests on over 100 crystals, our DFT code's and VASP's mean charges of an element differed by 0.01 e in the median, and by about 0.3 e at most, in perchlorates, where our DFT code's match a calculation with all the electrons."}, "notes": ["Sites are numbered by element in the order of the structure's list, and are given only where an element's atoms differ by 0.05 e or more.", "A Bader charge is not an oxidation state: in a salt it's usually smaller, and in an alloy it also counts how the atoms share the space.", "Our own script averages the atoms' charges, and gives any maximum of the density on a bond between two like atoms of a non-metal or metalloid to those atoms.", "Electrons between the atoms, as in an electride, count as an atom's unless the density has a maximum there.", "The remaining notes are on the crystal's structure and ground state.", "r²SCAN puts the magnetic metals Cr, Fe and Co too low in energy beside many of their compounds, so one that has been made can seem unstable, most of all where that element is among its competing phases.", "r²SCAN can give a metal moments that are too large, or that the real one lacks, and can choose the wrong order."], "structure": {"cell": {"a": 3.526, "c": 14.116}, "sites": [["Cr", "1a", 0, 0, 0], ["Cr", "2g", 0, 0, 0.2504], ["Ni", "1c", 0.5, 0.5, 0], ["Ni", "1d", 0.5, 0.5, 0.5], ["Ni", "2h", 0.5, 0.5, 0.2506], ["Ni", "4i", 0, 0.5, 0.1257], ["Ni", "4i", 0, 0.5, 0.3746], ["Zn", "1b", 0, 0, 0.5]], "relaxed_in": "r²SCAN", "starting_structure": "a calculated one from the Alexandria database"}, "values": {"mean_charges_e": {"Cr": 0.85, "Ni": -0.24, "Zn": 0.31}, "charges_of_unlike_sites_e": {"Ni1": -0.29, "Ni2": -0.09, "Ni3": -0.28, "Ni4": -0.28, "Ni5": -0.2}, "mean_basin_volumes_Å3": {"Cr": 9.7, "Ni": 11.3, "Zn": 10.4}}, "ground_state": {"method": "r²SCAN", "program": "our DFT code", "energy_above_hull_meV_per_atom": 15, "magnetic_order": "ferrimagnetic"}, "run_times": {"this_property": ["Our DFT code, r²SCAN single point with Bader charges (16 atoms, 1,568 k-points, spin-polarised): 2.7 min on 16 vCPUs (AMD EPYC)."]}}